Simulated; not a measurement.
{"material": "amorphous SiO₂/largely crystalline HfO₂ with an oxide layer of 75% Dy and 25% Al", "family": "dipole layers between amorphous silica and largely crystalline hafnia", "design": {"dopant": "Dy", "codopant": "Al", "share": 25}, "added_cations_1e14_per_cm2": {"Al": 1.81, "Dy": 5.44}, "method": "Learned potentials made this structure. NEP89 quenched the two films, and PET-MAD relaxed them, and then, with every mass set to 25 u, melted the middle of the stack at 5000 K, held it at 3200 K for 4.5 ps, cooled it to 1400 K in 9 ps and then to 100 K, and relaxed it. r²SCAN in our DFT code at 500 eV (PAW, Γ point, dipole correction) then relaxed it for up to 12 steps, towards 0.12 eV/Å. Atoms tagged 0 stayed where the potentials put them, and those tagged 2 moved as one body. The undoped stacks' and crystalline oxides' values were calculated beforehand in our DFT code, with the same PAW files. A threshold shift is the vacuum step of a blank, which is the same stack with a layer of HfO₂, less this stack's. The learned potential is poor for open 4f shells, so it melted Y in place of Dy, and only the DFT relaxation tells the two apart. There Dy is trivalent, with its 4f electrons held in the core, so their levels are left out of the gap.", "check_against_measurements": "This method missed its check: for six elements, differences between mean shifts were 0.32 V off, where 0.25 was allowed and predicting no change gives 0.44. That supports a large change's direction, and not its size. The other quantities are unchecked. Measured with Al alone, in other stacks: +40 mV for each 10¹⁴/cm² (Suarez-Segovia et al., IEEE Electron Device Letters), and +0.12 V for 0.56 nm of its oxide (Zheng et al., IEEE Transactions on Electron Devices, 2022). Measured with Dy alone, in other stacks: about −0.25 V from a 1 nm cap, of which an unknown share reached the interface (Van Elshocht et al., Journal of Vacuum Science and Technology B 27, 209, 2009).", "limits": "There is no silicon channel, gate metal or fixed charge, and the layer was put at the interface by hand. The potentials have no explicit long-range electrostatics. PET-MAD's energies favour large dipoles more than r²SCAN's do, so it probably exaggerates differences between layers. The slab's free faces can set its gap. The melt's height is fixed by an assumed volume for each oxide, which the added thickness mostly repeats.", "note": "This is one small glass. Its step scatters from glass to glass by 0.6 to 1.2 V, depending on the layer, so only the mean of many is a prediction. A state's shares are as our DFT code divides it among the atoms, and another division would give other shares.", "caution": "Some of these results are doubtful; see the notes after them.", "zero_of_the_shifts": "The blank only adds HfO₂ to HfO₂, which should shift nothing, yet its vacuum step lies 0.26 ± 0.05 V from that of the stack with no layer, for an unknown cause. So the zero of these shifts is unsure by about that much, and those from the blank were mostly more negative than the measured ones.", "threshold_shift_of_all_cells_V": {"mean": -0.287, "standard_error": 0.082, "cells": 128, "mean_from_the_stack_with_no_layer": -0.023}, "r2SCAN": {"vacuum_step_hafnia_less_silica_eV": -1.533, "slab_gap_eV": 4.105, "highest_filled_state_shares": {"O": 0.95, "Si": 0.02, "Hf": 0.02, "Dy": 0.01, "Al": 0.0}, "lowest_empty_state_shares": {"O": 0.41, "Si": 0.0, "Hf": 0.58, "Dy": 0.0, "Al": 0.0}, "threshold_shift_V": 0.11, "largest_force_left_eV_per_angstrom": 0.105, "dopants": {"Al": {"effective_coordination_number": 4.23, "oxygen_bond_angstrom": 1.81, "share_of_its_oxygens_on_Si": 0.0, "share_of_its_oxygens_on_Hf": 0.88}, "Dy": {"effective_coordination_number": 4.86, "oxygen_bond_angstrom": 2.248, "share_of_its_oxygens_on_Si": 0.36, "share_of_its_oxygens_on_Hf": 0.64}}, "Si_O_Si_bridges": 41, "oxygens_on_one_Si": 14, "O_O_bonds": 0}, "structure_from_the_learned_potentials": {"cell_angstrom": [10.5, 10.5, 29.0], "elements": "O O Si O O O O O O Si Si O Si Si Si O O O Si O O O Si O O O Si Si O O Si O O O Si O Si O O Si O O O O O Si O Si O Si Si O O Si Si Si O O O O O Si O O O O Si Si O O O O Hf Hf O Hf O O Hf O Hf O O Hf Hf O Hf O Hf O O O O O O Hf O O O O O Hf O Hf O O Hf Hf O O Hf O O O O O O O O O Hf O O O O Hf O O Hf Hf Hf O O Hf O Hf Hf O O O O O Hf O Dy O Dy O O O O O O O Dy Dy Al O Dy O O O Dy Al", "tags": "10000100011111010100010000011110100100011101110110011100100100010010101011121212111122212122221111112211112121212221212212112212111122222222112211111111111111111111", "positions_angstrom": [[5.407, 4.433, 10.124], [2.27, 1.735, 8.327], [4.449, 5.534, 6.129], [8.019, 7.15, 5.137], [8.524, 3.012, 6.361], [8.078, 4.14, 10.712], [5.318, 6.712, 5.388], [0.569, 9.319, 8.577], [6.514, 10.289, 7.627], [2.778, 0.721, 9.541], [2.45, 5.466, 14.992], [5.783, 8.619, 9.679], [9.062, 3.724, 14.727], [1.92, 8.951, 11.239], [6.81, 8.898, 8.444], [1.494, 0.457, 14.637], [5.598, 1.404, 5.764], [8.327, 9.046, 9.07], [6.651, 0.181, 6.029], [6.735, 7.722, 7.334], [9.37, 0.597, 7.78], [4.562, 1.672, 13.127], [8.494, 4.187, 7.474], [1.124, 5.967, 8.252], [9.398, 8.479, 6.828], [2.342, 7.92, 7.106], [1.857, 1.486, 6.739], [9.597, 3.966, 10.114], [3.975, 1.419, 10.389], [3.269, 5.848, 13.659], [0.377, 10.181, 13.636], [7.057, 4.287, 8.174], [5.538, 4.16, 15.084], [2.818, 5.676, 6.035], [5.484, 4.293, 8.519], [10.277, 2.734, 10.898], [4.62, 2.615, 6.262], [8.17, 0.663, 5.592], [8.886, 5.684, 7.058], [5.197, 8.736, 11.214], [1.205, 7.701, 10.471], [5.689, 7.523, 12.144], [1.88, 10.378, 6.507], [3.53, 8.485, 11.273], [10.374, 5.362, 10.382], [1.231, 6.139, 9.89], [4.791, 5.529, 7.724], [0.186, 2.424, 12.433], [5.54, 10.242, 11.707], [1.972, 9.331, 7.74], [1.638, 6.504, 6.786], [6.305, 2.279, 11.324], [8.813, 7.786, 17.187], [6.576, 3.883, 11.213], [9.27, 1.555, 6.457], [6.573, 7.714, 5.715], [2.572, 5.482, 10.426], [0.367, 1.914, 6.18], [4.869, 4.063, 5.529], [6.089, 4.759, 12.455], [4.868, 2.918, 7.863], [9.285, 6.987, 6.175], [3.149, 9.836, 8.732], [6.591, 10.395, 15.385], [9.59, 3.572, 8.502], [6.321, 9.27, 5.242], [5.054, 1.282, 11.604], [9.541, 9.507, 8.084], [1.818, 0.008, 10.674], [3.066, 2.214, 5.942], [10.048, 3.531, 13.429], [0.346, 6.641, 5.784], [2.802, 1.96, 14.209], [4.695, 4.105, 19.837], [1.352, 7.824, 18.0], [3.122, 0.667, 22.326], [3.129, 5.671, 20.158], [8.372, 9.758, 21.847], [4.672, 9.291, 19.759], [6.621, 7.353, 23.861], [8.053, 9.524, 19.674], [10.064, 9.457, 19.784], [6.568, 0.298, 20.248], [8.526, 9.469, 16.185], [10.122, 5.914, 22.337], [3.118, 4.54, 23.811], [8.375, 3.25, 23.434], [6.309, 7.541, 15.914], [4.873, 8.501, 23.431], [6.646, 8.195, 19.762], [1.373, 7.03, 22.045], [4.87, 1.785, 22.04], [4.872, 7.032, 22.043], [3.12, 9.791, 23.794], [0.009, 6.282, 20.222], [8.234, 3.93, 19.754], [4.18, 1.818, 15.687], [7.937, 2.566, 14.45], [9.947, 0.139, 16.872], [8.346, 5.088, 18.174], [10.12, 7.352, 23.86], [3.122, 5.914, 22.337], [3.386, 0.444, 20.211], [0.936, 8.08, 20.047], [4.418, 2.53, 18.357], [6.371, 2.963, 19.933], [6.621, 5.917, 22.334], [5.161, 9.15, 16.453], [10.126, 2.1, 23.854], [1.787, 1.178, 17.897], [8.372, 8.504, 23.432], [0.994, 6.023, 15.268], [8.377, 4.509, 21.854], [1.376, 1.784, 22.035], [1.367, 9.756, 21.847], [4.883, 5.107, 18.108], [6.624, 9.796, 23.803], [1.495, 5.109, 18.192], [4.877, 9.757, 21.848], [10.127, 4.542, 23.812], [3.036, 6.553, 18.259], [3.122, 2.097, 23.861], [6.568, 5.472, 20.206], [3.384, 9.172, 15.826], [4.868, 4.506, 21.855], [4.871, 3.25, 23.436], [9.906, 3.548, 16.123], [6.622, 4.543, 23.805], [6.37, 1.497, 18.482], [4.338, 3.76, 16.535], [6.187, 1.859, 14.952], [2.96, 8.236, 19.913], [8.37, 7.033, 22.043], [10.124, 0.665, 22.328], [6.622, 2.103, 23.857], [1.372, 8.5, 23.432], [6.622, 0.667, 22.329], [3.124, 7.35, 23.863], [10.121, 9.794, 23.802], [8.373, 1.784, 22.041], [6.431, 2.503, 16.774], [10.3, 3.508, 19.676], [1.375, 3.249, 23.433], [1.372, 4.505, 21.852], [10.161, 5.874, 16.969], [10.203, 0.895, 12.787], [1.534, 9.816, 16.737], [7.5, 10.175, 17.861], [2.689, 3.207, 19.936], [4.696, 7.857, 18.076], [1.234, 9.14, 12.701], [8.344, 2.076, 18.781], [9.826, 9.382, 14.561], [3.416, 5.773, 16.309], [6.731, 6.6, 18.199], [10.246, 2.162, 17.761], [1.33, 4.457, 19.902], [4.921, 10.426, 18.088], [4.136, 5.909, 11.748], [1.791, 2.514, 12.605], [8.412, 5.218, 14.824], [2.598, 3.756, 15.177], [6.464, 5.957, 14.318], [2.979, 1.696, 19.058]]}, "structure_after_r2SCAN": {"cell_angstrom": [10.5, 10.5, 29.0], "elements": "O O Si O O O O O O Si Si O Si Si Si O O O Si O O O Si O O O Si Si O O Si O O O Si O Si O O Si O O O O O Si O Si O Si Si O O Si Si Si O O O O O Si O O O O Si Si O O O O Hf Hf O Hf O O Hf O Hf O O Hf Hf O Hf O Hf O O O O O O Hf O O O O O Hf O Hf O O Hf Hf O O Hf O O O O O O O O O Hf O O O O Hf O O Hf Hf Hf O O Hf O Hf Hf O O O O O Hf O Dy O Dy O O O O O O O Dy Dy Al O Dy O O O Dy Al", "tags": "10000100011111010100010000011110100100011101110110011100100100010010101011121212111122212122221111112211112121212221212212112212111122222222112211111111111111111111", "positions_angstrom": [[5.452, 4.414, 10.123], [2.27, 1.735, 8.327], [4.449, 5.534, 6.129], [8.019, 7.15, 5.137], [8.524, 3.012, 6.361], [8.162, 4.139, 10.727], [5.318, 6.712, 5.388], [0.569, 9.319, 8.577], [6.514, 10.289, 7.627], [2.809, 0.723, 9.53], [2.466, 5.436, 14.924], [5.794, 8.562, 9.659], [9.305, 3.729, 14.574], [2.009, 8.925, 11.204], [6.81, 8.898, 8.444], [1.605, 0.407, 14.55], [5.598, 1.404, 5.764], [8.325, 9.05, 9.066], [6.651, 0.181, 6.029], [6.735, 7.722, 7.334], [9.37, 0.597, 7.78], [4.664, 1.655, 13.006], [8.494, 4.187, 7.474], [1.124, 5.967, 8.252], [9.398, 8.479, 6.828], [2.342, 7.92, 7.106], [1.857, 1.486, 6.739], [9.674, 3.956, 10.108], [4.064, 1.378, 10.315], [3.114, 5.822, 13.515], [0.475, 10.153, 13.546], [7.057, 4.287, 8.174], [5.842, 4.325, 15.089], [2.818, 5.676, 6.035], [5.484, 4.293, 8.519], [10.408, 2.711, 10.824], [4.62, 2.615, 6.262], [8.17, 0.663, 5.592], [8.886, 5.684, 7.058], [5.269, 8.697, 11.208], [1.306, 7.678, 10.428], [5.772, 7.485, 12.139], [1.88, 10.378, 6.507], [3.612, 8.472, 11.274], [10.468, 5.337, 10.398], [1.317, 6.11, 9.877], [4.791, 5.529, 7.724], [0.391, 2.378, 12.333], [5.654, 10.207, 11.649], [1.972, 9.331, 7.74], [1.638, 6.504, 6.786], [6.41, 2.237, 11.214], [8.966, 7.853, 17.564], [6.649, 3.848, 11.178], [9.27, 1.555, 6.457], [6.573, 7.714, 5.715], [2.689, 5.456, 10.329], [0.367, 1.914, 6.18], [4.869, 4.063, 5.529], [6.14, 4.693, 12.433], [4.868, 2.918, 7.863], [9.285, 6.987, 6.175], [3.149, 9.836, 8.732], [6.826, 10.379, 15.157], [9.59, 3.572, 8.502], [6.321, 9.27, 5.242], [5.158, 1.241, 11.51], [9.541, 9.507, 8.084], [1.878, -0.005, 10.675], [3.066, 2.214, 5.942], [10.377, 3.523, 13.349], [0.346, 6.641, 5.784], [2.951, 1.908, 14.137], [5.007, 3.923, 19.606], [1.607, 7.713, 17.829], [3.401, 0.421, 22.08], [3.401, 5.42, 19.989], [8.65, 9.513, 21.601], [5.01, 9.143, 19.519], [6.899, 7.108, 23.614], [8.398, 9.276, 19.322], [10.403, 9.521, 19.664], [6.858, 0.072, 19.98], [8.643, 9.267, 16.042], [10.4, 5.669, 22.091], [3.396, 4.294, 23.564], [8.654, 3.004, 23.187], [6.875, 7.7, 15.724], [5.152, 8.256, 23.185], [6.878, 8.036, 19.585], [1.652, 6.785, 21.798], [5.149, 1.539, 21.794], [5.151, 6.787, 21.796], [3.398, 9.545, 23.548], [0.169, 6.357, 19.914], [8.522, 3.758, 19.523], [4.465, 1.924, 15.49], [8.137, 2.643, 14.16], [10.152, -0.076, 16.728], [8.575, 4.958, 17.975], [10.399, 7.107, 23.614], [3.401, 5.668, 22.091], [3.656, 0.229, 19.963], [1.221, 8.051, 19.867], [4.741, 2.449, 18.085], [6.668, 2.787, 19.744], [6.9, 5.671, 22.088], [5.424, 9.162, 16.232], [10.404, 1.854, 23.607], [2.096, 1.009, 17.628], [8.651, 8.258, 23.186], [1.047, 5.975, 15.372], [8.656, 4.263, 21.608], [1.655, 1.538, 21.789], [1.646, 9.51, 21.6], [5.088, 5.074, 17.943], [6.903, 9.55, 23.557], [1.915, 4.938, 18.05], [5.156, 9.511, 21.602], [10.405, 4.297, 23.565], [3.358, 6.465, 18.144], [3.4, 1.851, 23.614], [6.84, 5.279, 19.972], [3.67, 9.209, 15.554], [5.146, 4.261, 21.608], [5.15, 3.004, 23.189], [10.065, 3.433, 15.989], [6.901, 4.297, 23.559], [6.671, 1.369, 18.27], [4.501, 3.83, 16.33], [6.467, 1.842, 14.781], [3.3, 8.004, 19.707], [8.649, 6.788, 21.796], [10.402, 0.419, 22.081], [6.9, 1.857, 23.61], [1.651, 8.254, 23.185], [6.9, 0.422, 22.082], [3.403, 7.105, 23.617], [10.4, 9.548, 23.556], [8.652, 1.538, 21.794], [6.874, 2.348, 16.571], [10.616, 3.474, 19.376], [1.653, 3.003, 23.187], [1.651, 4.259, 21.606], [10.519, 5.815, 17.282], [10.333, 0.876, 12.698], [1.756, 9.655, 16.53], [7.662, 10.095, 17.614], [3.04, 2.914, 19.732], [4.992, 7.784, 17.779], [1.327, 9.077, 12.663], [8.669, 1.909, 18.623], [9.893, 9.314, 14.402], [3.575, 5.799, 16.116], [6.998, 6.494, 18.038], [10.508, 1.975, 17.509], [1.768, 4.156, 19.69], [5.118, 10.377, 17.86], [4.19, 5.864, 11.742], [2.008, 2.38, 12.474], [8.676, 5.225, 14.583], [2.713, 3.732, 15.072], [6.81, 6.014, 14.125], [3.358, 1.464, 18.751]]}, "notes_on_the_results": {"known_limit": "Where our DFT code holds a lanthanide's 4f shell in the core, it uses pslibrary's PAW files with an added f projector. That projector was set by agreement with VASP, so a repeat in VASP isn't wholly independent. "}, "run_times": ["melt and quench of 2 cells with the learned potential PET-MAD, 64 runs (164 atoms): 2,226 to 5,604 s each on 4 vCPUs (AMD EPYC, Intel Xeon).", "r²SCAN relaxation in our DFT code, 128 runs (164 atoms): 126 to 999 s each on 16 vCPUs (AMD EPYC, Intel Xeon).", "HSE06 single point in our DFT code, 4 runs (164 atoms): 630 to 1,630 s each on 16 vCPUs (AMD EPYC, Intel Xeon)."]}